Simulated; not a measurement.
{"title": "C in place of As, by its depth in GaAs(001)-c(4×4)β", "sort": "surface segregation", "process": "epitaxy on GaAs from the vapour, or its doping, pretreatment or contamination", "equation": "C (deep) + As (shallow) → C (shallow) + As (deep)", "surface": "GaAs(001)-c(4×4)β: blocks of three As dimers on a whole layer of As. It is clean.", "series": [{"series": "surface segregation, as the dopant changes (its sublattice: anion sites; crystal: GaAs; face: (001)-c(4×4)β; cover: none)", "what_changes": "the dopant", "here": "C"}, {"series": "surface segregation, as the crystal changes (dopant: C; its sublattice: anion sites; face: (001)-c(4×4)β; cover: none)", "what_changes": "the crystal", "here": "GaAs"}, {"series": "surface segregation, as the face changes (dopant: C; its sublattice: anion sites; crystal: GaAs; cover: none)", "what_changes": "the face", "here": "(001)-c(4×4)β"}, {"series": "surface segregation, as the strain changes (dopant: C; its sublattice: anion sites; crystal: GaAs; face: (001)-c(4×4)β; cover: none)", "what_changes": "the strain", "here": "none"}], "method": {"slab": "The slab has 14 atomic layers, and was built at the bulk's r²SCAN+rVV10 lattice constants. Its lowest two layers are held, as is the underside's ending of H on three dangling bonds in four. The top's reconstruction and cover were chosen, and weren't tested against others. The dopant was relaxed from the lattice's sites. No other form, such as an interstitial, was searched for. For this record DFT relaxed all but the 28 held atoms of the slab's 122 (Ga₄₈As₆₁CH₁₂), in a periodic cell of 11.30 by 11.30 Å at 90° (1.28 nm²) that is 32.5 Å high.", "dft": "Plane-wave PAW DFT in our DFT code, with a cutoff of 510 eV (around which the plane waves fade out), a 2×2 mesh of k-points shifted from Γ by 0.5 and 0.5 of a step, Gaussian smearing of 0.02 eV and a dipole correction. Structures were converged on r²SCAN+rVV10's own forces, to 0.03 eV/Å unless a doubt says otherwise, by our optimiser, in which a learned potential only chooses the next point. Each energy is then a single point with a search for lower electronic states, magnetic ones included. The values in HSE06-D3(BJ), rev-vdW-DF2 and RPBE are such single points on r²SCAN+rVV10's structures, and not those methods' own minima or saddles. RPBE has no dispersion term, so can put a state that dispersion binds, as it does a large adsorbed molecule, far too high.", "search": "Each slab was relaxed by DFT from the built lattice, with no search for rebuilt forms, so a lower form may exist.", "warnings": "The optimiser's points go through the program's interface for dynamics, which can warn of a trajectory's energy whenever the search jumps to an unrelated structure. A real change of electronic state at a given structure shows against its single point, and is then listed as a doubt."}, "known_errors": ["This sort of step missed our check against measurements. Against 6 measured segregation enthalpies on Si(001) and Ge(001), r²SCAN+rVV10 was off by 0.29 eV on average (53% of their mean size), and too low in 4. On the same structures the error was 0.30 eV (53%) in HSE06-D3(BJ), 0.26 eV (47%) in rev-vdW-DF2, 0.28 eV (51%) in RPBE. Of 9 differences over 0.3 eV between those cases, r²SCAN+rVV10 had the right sign in 8, and was off by 0.39 eV (72%) on average. The references are all one laboratory's, from growth that may not have reached equilibrium, and no compound was checked.", "On our structures, mostly of non-metals, VASP's single points repeated 133 of r²SCAN+rVV10's barriers to 0.008 eV on average (1% of their mean size), and 159 reaction energies to 0.012 eV (1%). A finer k-mesh moved such values by under 0.01 eV on average (under 1%), and by 0.17 eV at most.", "Segregation energies can depend more on the k-mesh than that average, where the dopant gives a carrier. A dopant can also give its carrier to the surface's own states, and its energy then needn't have levelled off by the deep reference's layer.", "Energies are electronic ones, extrapolated to no smearing, with no zero-point, thermal or entropy terms and no spin–orbit coupling. They hold for this slab and coverage, and the slab's size wasn't varied for this case."], "doubts": ["Some of these results are doubtful; see the notes after them."], "values": [{"quantity": "segregation energy to the top atomic layer", "definition": "The neutral slab's energy with the C atom there, less that with it in the eighth atomic layer, so it's negative where the shallower site is favoured. There is one C atom to 128 Å² of the face, so neither state is the dilute bulk's. Where a layer has several such sites, the lowest counts. A state whose carrier was spread out was also relaxed from the structure and moments of one in which it's trapped.", "eV": {"r²SCAN+rVV10": 0.19, "HSE06-D3(BJ)": -0.11, "rev-vdW-DF2": 0.44, "RPBE": 0.36}, "agreement": "The slab's 3 methods with dispersion disagree on the sign, and span 0.55 eV, or 289% of r²SCAN+rVV10's value. RPBE, without dispersion, has the same sign as r²SCAN+rVV10."}, {"quantity": "segregation energy to the second atomic layer (a fourfold site next to two anions)", "definition": "As for the value before, at this site.", "eV": {"r²SCAN+rVV10": -0.11, "HSE06-D3(BJ)": -0.36, "rev-vdW-DF2": 0.12, "RPBE": 0.06}, "agreement": "The slab's 3 methods with dispersion disagree on the sign, and span 0.48 eV, or 436% of r²SCAN+rVV10's value. RPBE, without dispersion, has the opposite sign to r²SCAN+rVV10."}, {"quantity": "segregation energy to the second atomic layer (a threefold site next to one anion)", "definition": "As for the value before, at this site.", "eV": {"r²SCAN+rVV10": 0.0, "HSE06-D3(BJ)": -0.22, "rev-vdW-DF2": 0.29, "RPBE": 0.15}, "agreement": "The slab's 3 methods with dispersion disagree on the sign, and span 0.51 eV."}, {"quantity": "segregation energy to the fourth atomic layer", "definition": "As for the value before, at this site.", "eV": {"r²SCAN+rVV10": -0.46, "HSE06-D3(BJ)": -0.53, "rev-vdW-DF2": -0.34, "RPBE": -0.34}, "agreement": "The slab's 3 methods with dispersion agree on the sign, and span 0.19 eV, or 41% of r²SCAN+rVV10's value. RPBE, without dispersion, has the same sign as r²SCAN+rVV10."}, {"quantity": "segregation energy to the sixth atomic layer", "definition": "As for the value before, at this site.", "eV": {"r²SCAN+rVV10": 0.03, "HSE06-D3(BJ)": 0.01, "rev-vdW-DF2": 0.06, "RPBE": 0.07}, "agreement": "The slab's 3 methods with dispersion agree on the sign, and span 0.05 eV."}], "notes": ["HSE06-D3(BJ)'s values are less sure, since the program warned of the state “C in the fourth atomic layer”, the state “C in the sixth atomic layer” and the state “C in the eighth atomic layer” (gap may close).", "In HSE06-D3(BJ) the atoms' moments differ much from r²SCAN+rVV10's in the state “C in the sixth atomic layer”."], "states": {"about": "All of these are r²SCAN+rVV10's, unless a key names another method. An atom's number is its place in the cell, and a bonded neighbour is any atom within about 1.3 times the sum of the covalent radii, which at a saddle can be a mere contact. Bader's charges are left out where their basins were doubtful, and on a slab with covalent bonds between like atoms, where their signs can mislead. Löwdin's are on another scale, and are too positive by the electrons that their orbitals miss, as their mean shows. Atoms' moments are Hirshfeld's. A slab's gap and edges are those of the whole thin slab at its k-points, surface states and underside included, so they aren't the material's own. Those points omit Γ, so they can overstate even the slab's gap, and serve only to compare states. The dipole is the whole cell's, and is positive where its positive end is on top.", "each": [{"state": "C in the top atomic layer", "formula": "Ga₄₈As₆₁CH₁₂", "forms_relaxed_by_dft": 2, "bonded_neighbours_Å": {"C2": "As10 1.94, As8 1.95, As3 1.98"}, "loewdin_charges_e": {"C2": -0.54, "mean of all atoms": 0.03}, "moments_muB": {"cell": 1.0, "C2": 0.43}, "gap_eV": {"r²SCAN+rVV10": 0.64, "HSE06-D3(BJ)": 1.01}, "band_edges_from_the_vacuum_eV": {"r²SCAN+rVV10": {"highest_filled": -5.07, "lowest_empty": -4.43}, "HSE06-D3(BJ)": {"highest_filled": -5.24, "lowest_empty": -4.23}}, "dipole_e_Å": -0.41, "positions_Å": "C2 8.94 3.59 24.35; As3 10.24 4.88 25.09; As8 9.66 1.78 24.22; As10 7.22 4.23 23.71"}, {"state": "C in the second atomic layer (a fourfold site next to two anions)", "formula": "Ga₄₈As₆₁CH₁₂", "forms_relaxed_by_dft": 1, "bonded_neighbours_Å": {"C10": "Ga20 2.00, Ga18 2.04, As4 2.04, As2 2.05"}, "loewdin_charges_e": {"C10": -0.67, "mean of all atoms": 0.02}, "moments_muB": {"cell": 1.0, "As7": 0.6}, "gap_eV": {"r²SCAN+rVV10": 0.43, "HSE06-D3(BJ)": 0.81}, "band_edges_from_the_vacuum_eV": {"r²SCAN+rVV10": {"highest_filled": -5.35, "lowest_empty": -4.92}, "HSE06-D3(BJ)": {"highest_filled": -5.54, "lowest_empty": -4.73}}, "dipole_e_Å": -0.45, "positions_Å": "As2 8.43 3.54 24.95; As4 6.24 5.73 24.88; C10 7.16 4.42 23.61; Ga18 5.94 3.08 22.67; Ga20 8.26 5.43 22.28"}, {"state": "C in the second atomic layer (a threefold site next to one anion)", "formula": "Ga₄₈As₆₁CH₁₂", "forms_relaxed_by_dft": 1, "bonded_neighbours_Å": {"C7": "As1 1.90, Ga18 2.00, Ga15 2.00"}, "loewdin_charges_e": {"C7": -0.6, "mean of all atoms": 0.03}, "moments_muB": {"cell": 1.0, "C7": 0.53, "As14": 0.11}, "gap_eV": {"r²SCAN+rVV10": 0.79, "HSE06-D3(BJ)": 1.18}, "band_edges_from_the_vacuum_eV": {"r²SCAN+rVV10": {"highest_filled": -5.27, "lowest_empty": -4.48}, "HSE06-D3(BJ)": {"highest_filled": -5.46, "lowest_empty": -4.28}}, "dipole_e_Å": -0.39, "positions_Å": "As1 5.09 -0.29 24.87; C7 4.44 0.82 23.48; Ga15 2.84 0.03 22.58; Ga18 5.36 2.39 22.65"}, {"state": "C in the fourth atomic layer", "formula": "Ga₄₈As₆₁CH₁₂", "forms_relaxed_by_dft": 6, "bonded_neighbours_Å": {"C28": "Ga20 1.99, Ga22 2.00, Ga38 2.02, Ga36 2.02"}, "loewdin_charges_e": {"C28": -0.77, "mean of all atoms": 0.02}, "moments_muB": {"cell": 0.81}, "gap_eV": {"r²SCAN+rVV10": 0.02, "HSE06-D3(BJ)": 0.05}, "dipole_e_Å": -0.56, "positions_Å": "Ga20 8.20 5.82 21.91; Ga22 5.83 8.19 21.91; C28 7.01 7.01 20.83; Ga36 5.78 5.77 19.81; Ga38 8.25 8.24 19.81"}, {"state": "C in the sixth atomic layer", "formula": "Ga₄₈As₆₁CH₁₂", "forms_relaxed_by_dft": 3, "bonded_neighbours_Å": {"C42": "Ga50 2.03, Ga36 2.03, Ga34 2.03, Ga52 2.04"}, "loewdin_charges_e": {"C42": -0.75, "mean of all atoms": 0.02}, "gap_eV": {"r²SCAN+rVV10": 0.0, "HSE06-D3(BJ)": 0.02}, "dipole_e_Å": -0.52, "positions_Å": "Ga34 8.18 3.00 19.35; Ga36 5.77 5.31 19.36; C42 6.98 4.17 18.20; Ga50 5.83 3.00 17.02; Ga52 8.18 5.38 17.07"}, {"state": "C in the eighth atomic layer", "formula": "Ga₄₈As₆₁CH₁₂", "forms_relaxed_by_dft": 6, "bonded_neighbours_Å": {"C57": "Ga51 2.03, Ga50 2.03, Ga68 2.03, Ga65 2.03"}, "loewdin_charges_e": {"C57": -0.75, "mean of all atoms": 0.02}, "gap_eV": {"r²SCAN+rVV10": 0.0, "HSE06-D3(BJ)": 0.05}, "dipole_e_Å": -0.55, "positions_Å": "Ga50 5.37 3.01 16.54; Ga51 3.01 5.36 16.54; C57 4.19 4.20 15.38; Ga65 3.02 3.01 14.22; Ga68 5.38 5.38 14.23"}]}, "notes_on_the_results": {"doubts": ["In the deep reference the dopant's carrier is spread out, while with the dopant in some shallower sites it's trapped on one other atom. Those values include that trapping, which a hybrid tends to favour."]}, "run_times": ["r²SCAN+rVV10 relaxation in our DFT code, with the learned potential PET-MAD choosing the steps, 19 runs (122 atoms): 483 to 1,261 s each on 32 vCPUs (AMD EPYC, Intel Xeon).", "r²SCAN+rVV10 single point in our DFT code, with a search for lower electronic states, 19 runs (122 atoms): 302 to 841 s each on 32 vCPUs (AMD EPYC 9755, Intel Xeon).", "rev-vdW-DF2 single point in our DFT code, with a search for lower electronic states, 6 runs (122 atoms): 184 to 400 s each on 32 vCPUs (AMD EPYC, AMD EPYC 9755, Intel Xeon).", "RPBE single point in our DFT code, with a search for lower electronic states, 6 runs (122 atoms): 258 to 493 s each on 32 vCPUs (AMD EPYC 9755, Intel Xeon).", "HSE06-D3(BJ) single point in our DFT code, with a search for lower electronic states, 6 runs (122 atoms): 38 to 44 s each on one H100."]}